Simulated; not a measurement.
{"formula": "K2LiMoCl6", "space_group": "R-3m", "property": "magnetic ground state among collinear orders", "method": {"name": "r²SCAN+U+rVV10 (U = 2.7 eV on Mo)", "program": "dft", "known_error": "On oxides and halides with a U in our tests, it told rightly whether a magnet has a net moment or is an antiferromagnet in 158 of 184, missed measured ordered moments by 0.3 μB on average, and gave an order to 10 of 11 that really have none. Its competing phases and elements may have used any of our builds. Put on one zero, their energies agreed within 0.13 meV per atom in nine of ten, but about one magnetic run in fifty ended in another state."}, "notes": ["The moments are spins alone, and a site's is that within a sphere whose radius is about 0.4 of its atom's shortest bond. That holds only a third to three quarters of a 4d or 5d ion's spin.", "A label such as Mo1 counts that element's sites, in the structure's order."], "caution": "Some of these results are doubtful; see the notes after them.", "values": {"magnetic_order": "antiferromagnetic", "kind_of_order_is_decided_in_this_method": true, "net_moment_μB_per_formula_unit": 0.0, "site_moments_μB": {"Mo1": [2.11, -2.11], "Mo2": [2.12, -2.12]}, "list_of_orders": [{"order": "spins opposed in 2/3 of the Mo1–Mo1 pairs at 6.95 Å, 2/3 of the Mo2–Mo2 pairs at 6.95 Å and half of the Mo1–Mo2 pairs at 7.10 Å", "energy_meV_per_magnetic_atom": -2.4}, {"order": "the ground state's order (spins opposed in 2/3 of the Mo1–Mo1 pairs at 6.95 Å, 2/3 of the Mo2–Mo2 pairs at 6.95 Å and 2/3 of the Mo1–Mo2 pairs at 7.10 Å)", "energy_meV_per_magnetic_atom": -2.4}, {"order": "spins opposed in 2/3 of the Mo1–Mo1 pairs at 6.95 Å, 2/3 of the Mo2–Mo2 pairs at 6.95 Å and 1/3 of the Mo1–Mo2 pairs at 7.10 Å", "energy_meV_per_magnetic_atom": -2.4}, {"order": "parallel spins", "energy_meV_per_magnetic_atom": 0}]}, "structure": {"cell": {"a": 6.952, "c": 35.108}, "sites": [["K", "6c", 0, 0, 0.1264], ["K", "6c", 0, 0, 0.293], ["Li", "6c", 0, 0, 0.4136], ["Mo", "3a", 0, 0, 0], ["Mo", "3b", 0, 0, 0.5], ["Cl", "18h", 0.1652, 0.8348, 0.4587], ["Cl", "18h", 0.1652, 0.8348, 0.0407]], "relaxed_in": "r²SCAN+U+rVV10 (U = 2.7 eV on Mo)", "starting_structure": "a calculated one from the Alexandria database"}, "ground_state": {"method": "r²SCAN+U+rVV10", "program": "dft", "energy_above_hull_meV_per_atom": 14}, "notes_on_the_results": {"notes": ["By their coarse meshes of k-points, the list's energies can be several meV off.", "Spins are opposed in 2/3 of the Mo1–Mo1 pairs at 6.95 Å and in 2/3 of the Mo2–Mo2 pairs at 6.95 Å. The spins form alternating (110) layers, 3.5 Å apart. With its spins parallel, the net moment is 3.00 μB per formula unit, which counts the spin outside the spheres too.", "This is the lowest state found from eight collinear starts. The list's distances and energies, per Mo, are from rougher runs with fewer k-points, on the structure relaxed from parallel spins. With the full k-points, and relaxed only where that promised a gain, this state lies 2.4 meV per Mo below parallel spins. Relaxing this order promised next to no gain, so its structure is the one to which the parallel start relaxed. The list leaves out further states, from −1.2 up.", "The gap in r²SCAN+U+rVV10 may be too narrow, but a U on Mo or W can also open a gap in a crystal that is really a metal."]}}